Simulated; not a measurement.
{"formula": "CaCuCrSe3", "space_group": "P2_1/m", "property": "magnetic ordering temperature, exchange couplings and magnons", "method": {"name": "r²SCAN fit to collinear orders' energies, with a classical Monte Carlo", "program": "The DFT code and UppASD 6.0.2", "known_error": "On insulators in our tests, it came within a quarter of the measured ordering temperature for 8 of 17, and was mostly too high."}, "notes": ["The couplings are from the energies of collinear orders, with the relaxed crystal held. 15 runs were made, in cells of up to 24 atoms. The k-meshes have 40 to 80 points.", "The magnons are from linear spin-wave theory without anisotropy.", "The Curie–Weiss temperature is much rougher than an ordering temperature, and can have the wrong sign where couplings compete.", "A coupling's neighbours are the number of such pairs that an atom of its first site has, on average.", "With the same couplings, quantum spins S would have mean-field and Curie–Weiss temperatures (S + 1)/S times as large as these classical ones.", "For Cr, Mn, Fe and Ni, r²SCAN's couplings are about 1.2 to 2.2 times too strong (judging by Alaei et al., arXiv:2504.15764). Classical spins order too low, which partly hides that in the temperature.", "The remaining notes are on the crystal's structure and ground state.", "r²SCAN can choose the wrong magnetic order, or give one to a crystal that really has none."], "caution": "Some of these results are doubtful; see the notes after them.", "structure": {"cell": {"a": 7.676, "b": 3.832, "c": 8.618, "beta": 104}, "sites": [["Ca", "2e", 0.1946, 0.25, 0.2567], ["Cu", "2e", 0.0769, 0.25, 0.5842], ["Cr", "2e", 0.6682, 0.25, 0.1569], ["Se", "2e", 0.1137, 0.25, 0.8715], ["Se", "2e", 0.5588, 0.25, 0.854], ["Se", "2e", 0.7426, 0.25, 0.4675]], "relaxed_in": "r²SCAN", "starting_structure": "a calculated one from the Open Quantum Materials Database"}, "values": {"neel_temperature_K": 92, "mean_field_temperature_K": 215, "curie_weiss_temperature_K": 191, "model_keeps_the_order": true, "magnon_bandwidth_meV": 58, "fastest_magnon_speed_km_per_s": 4.1, "slowest_magnon_speed_km_per_s": 0.84, "mean_spins_with_what_they_induce_μB": {"Cr": 3.0}, "chief_couplings": [{"pair": "Cr–Cr", "distance_Å": 3.78, "neighbours": 2, "spins": "parallel", "J_meV": 11.8}, {"pair": "Cr–Cr", "distance_Å": 3.83, "neighbours": 2, "spins": "parallel", "J_meV": 14.2}, {"pair": "Cr–Cr", "distance_Å": 6.6, "neighbours": 2, "spins": "parallel", "J_meV": 0.28}, {"pair": "Cr–Cr", "distance_Å": 7.07, "neighbours": 2, "spins": "opposed", "J_meV": -1.6}]}, "ground_state": {"method": "r²SCAN", "program": "dft", "energy_above_hull_meV_per_atom": 64, "magnetic_order": "antiferromagnetic"}, "notes_on_the_results": {"notes": ["They are fitted to E = −Σ J e·e over pairs of unit vectors, so a positive J favours parallel spins. There are 6 couplings, out to 7.7 Å, which take in those of longer bonds. Of the couplings, 2 are too small to tell from none, and taken as none. The fit has no separate term for 2 bonds within that reach, the shortest at 6.61 Å, so their couplings are either missing or taken in by others. The model lacks a coupling between spins two steps apart along a row of neighbours, at 7.7 Å, which no order in a merely doubled cell can show. The fit misses the energies by 0.28 meV per spin, where those energies span 42 meV per spin.", "All of one atom's couplings add up to: Cr +55.6 meV. In such a sum each counts as positive where it favours this order. In the model, parallel spins lie 3.1 meV per spin above this order, with the structure held.", "In the model this order is stable against every small turn, so no spiral, canting or other order lies lower. But the coupling that the model lacks, two steps along a row, can turn such an order into a spiral, and usually lowers the ordering temperature. So a spiral isn't ruled out for the crystal.", "In one direction its order has next to no stiffness, since its layers or chains are hardly coupled or since couplings cancel, and a lone layer or chain of such spins never quite orders. So the Monte Carlo's figure is only an estimate: the temperature at which the order spreads across the finite sample that was simulated, or across one of its layers. Whether and where the real crystal orders would depend on its anisotropy and on quantum fluctuations, which are left out.", "The remaining notes are on the crystal's structure and ground state.", "Calculated moments can open a gap as narrow as this crystal's in one that is really a metal, as r²SCAN's do in TaSe₂, though a real gap may also be wider."]}, "run_times": {"this_property": ["r²SCAN single point, 13 runs (24 atoms, spin-polarised): from 15 s (42 k-points) to 39 s (40 k-points) on 16 vCPUs (AMD EPYC), summing to 5.2 min.", "r²SCAN single point, 2 runs (12 atoms, 80 k-points, spin-polarised): 30 to 44 s each on 4 vCPUs (AMD EPYC).", "UppASD, classical Heisenberg Monte Carlo temperature scan with the model's ground state and spin waves (4 spins and 16 couplings per cell, supercells of some thousands of spins): 24 s on 16 vCPUs (AMD EPYC).", "Together these used 95 vCPU-minutes."]}}